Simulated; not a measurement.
{"conductor": "Ru (hcp)", "boundary": "(10-13)[1-210] symmetric tilt boundary", "disorientation_deg": 62, "guest": "S", "series": ["The resistance that guests add to the (10-13)[1-210] symmetric tilt boundary of Ru (hcp)", "The resistance that S adds to conductors' grain boundaries"], "method": "Landauer transmission at zero bias between two semi-infinite perfect crystals, from plane-wave PAW DFT in our DFT code, in r²SCAN, PBEsol and LAK (the meta-GGA of Lebeda, Aschebrock and Kümmel), all on one structure. The junction's potential comes from a slab of 78 atoms, with about 15 Å or more of each crystal, k-points that span 38 Å or more, a Gaussian smearing of 0.1 eV and no search for lower electronic states. Each crystal's potential comes from a bulk run of its own. The plane waves fade out smoothly around 450 eV in r²SCAN, 360 eV in PBEsol and 570 eV in LAK. The conductance per area, G, is averaged over the electrons' energies at 300 K, with the atoms at rest, and is summed over 923 inequivalent k-points in r²SCAN, which the program refined. With G₁ and G₂ the perfect crystals' ballistic conductances, the specific resistance is 1/G − (1/G₁ + 1/G₂)/2, a formula that takes the arriving electrons' directions to be randomised. 1 fΩ m² is 10⁻¹⁵ Ω m². Those sizes and methods are of the cell with 4.5 guests per nm². The clean boundary has the same cutoffs, in its own repeat.", "structure_found_by": "The clean boundary is flat, ordered and at 0 K. 1,768 trials on interatomic potentials, ranked by the learned potential PET-MAD, proposed its forms. r²SCAN relaxed the best in a periodic bicrystal, whose boundaries are about 13 Å apart, and this is the lowest that ended soundly, or the simplest that ties with it. It was then set between two perfect crystals at r²SCAN's lattice, which were held at the offset of that bicrystal's grains, and r²SCAN relaxed the 18 Å between them again, in a slab with about 7 Å or more of each. At 1.5 guests per nm², a learned potential proposed the guest's sites, r²SCAN relaxed 8 of them, and the lowest sound one was taken. Each denser cell starts from that site in a smaller repeat, with no new search, so it needn't be the lowest form at its coverage, and whether it would form wasn't calculated. Every cell was relaxed as a bicrystal with guests at one of its two boundaries, whose grains could part and slide, and then between perfect crystals as the clean one was. The guests are an ordered array, and not a random one. The dilute guest had no moment over 0.1 μB, so no cell has spin.", "tests": "On 15 ordered grain boundaries in 11 conductors, 25 Å of each crystal in the slab changed the resistance by at most 0.5%. Relaxing a region about 10 Å thicker around each of those boundaries changed its resistance by at most 2%. As a second code, SIESTA with TBtrans repeated 200 of our smaller ordered boundaries in PBEsol, on the same structures and by the same formula. Of those, 95 had a guest, and 183 were drawn at random. It gave no result on 2 more. Our DFT code's whole resistance differed from SIESTA's by a median 1.3%, and by at most 20%. In seven null tests, in which the guest was the host's own atom in a shaken supercell, the resistance came within 1.5% of the clean boundary's, and our margin for a real change is twice that. Without the refined run, what the guests add in the main method moved by a median 0.2% of the clean boundary's resistance, and by at most 3%, in 51 cells of 19 cases. A null test at copper's coherent twin was then 3.6% off, so without that run the margin is 7% at a boundary that reflects under a tenth.", "lab_check": "We found no usable measurement of what a known amount of an impurity adds to a boundary's resistance. On elemental metals' clean boundaries this method missed its lab check, as in earlier studies, since real polycrystals resisted up to several times as much.", "the_dilute_site": {"about": "In r²SCAN, PBEsol and RPBE, on r²SCAN's structures, scaled to each method's lattice, at a fixed length and at 0 K. A negative energy favours the boundary over the guest's lowest site in the bulk. In 20 tests, twice the area moved such an energy by about 0.04 eV on average (3 to 6% of the mean size), and by 0.2 eV at most. The lab check above isn't of these energies.", "sort": "in place of Ru", "distance_from_the_boundary's_plane_A": 1.22, "segregation_energy_eV": {"r²SCAN": -1.39, "PBEsol": -1.35, "RPBE": -1.25}}, "by_coverage": [{"guests_per_nm2": 1.5, "guests'_spacing_along_their_rows_and_between_those_A": [8.1, 8.2], "doubts": ["Some of these results are doubtful; see the notes after them."], "results": {"r²SCAN": {"specific_resistance_fOhm_m2": 0.398, "conductance_per_fOhm_m2": 1.037, "perfect_crystal's_ballistic_conductance_per_fOhm_m2": 1.77, "percent_of_channels_reflected": 41.3, "program's_estimate_of_the_k_sum's_error_in_the_conductance_percent": 0.8}, "PBEsol": {"specific_resistance_fOhm_m2": 0.399, "conductance_per_fOhm_m2": 1.031, "perfect_crystal's_ballistic_conductance_per_fOhm_m2": 1.75, "percent_of_channels_reflected": 41.2, "program's_estimate_of_the_k_sum's_error_in_the_conductance_percent": 0.9}, "LAK": {"specific_resistance_fOhm_m2": 0.399, "conductance_per_fOhm_m2": 1.038, "perfect_crystal's_ballistic_conductance_per_fOhm_m2": 1.77, "percent_of_channels_reflected": 41.5, "program's_estimate_of_the_k_sum's_error_in_the_conductance_percent": 0.8}}, "clean_boundary's_specific_resistance_fOhm_m2": {"r²SCAN": 0.319, "PBEsol": 0.32, "LAK": 0.319}, "added_resistance_fOhm_m2": {"r²SCAN": 0.079, "PBEsol": 0.079, "LAK": 0.081}, "added_as_percent_of_the_clean": {"r²SCAN": 25, "PBEsol": 25, "LAK": 25}, "agreement": "All 3 methods with a value have it raise the resistance, by 25%.", "in_r²SCAN": {"guest's_neighbours_within_1.25_times_its_shortest_bonds_A": {"Ru": [2.36, 2.36, 2.39, 2.46, 2.57, 2.82, 2.82, 2.92, 2.92]}, "widening_over_the_clean_boundary_A": -0.03, "grains'_slide_from_the_start_A": 0.02, "largest_change_in_a_distance_under_3.5_A_from_the_start_A": 0.02, "guest's_Bader_charge_e": -0.6}, "notes_on_the_results": {"doubts": ["In r²SCAN and PBEsol and LAK this cell or the clean one lacks the second, refined self-consistent run, so their difference is less sure.", "In the transmission's longer slab r²SCAN leaves a force of 0.17 eV/Å on a relaxed atom."]}}, {"guests_per_nm2": 2.25, "guests'_spacing_along_their_rows_and_between_those_A": [5.4, 8.2], "doubts": ["Some of these results are doubtful; see the notes after them."], "results": {"r²SCAN": {"specific_resistance_fOhm_m2": 0.453, "conductance_per_fOhm_m2": 0.9781, "perfect_crystal's_ballistic_conductance_per_fOhm_m2": 1.76, "percent_of_channels_reflected": 44.3, "program's_estimate_of_the_k_sum's_error_in_the_conductance_percent": 0.9}, "PBEsol": {"specific_resistance_fOhm_m2": 0.454, "conductance_per_fOhm_m2": 0.9748, "perfect_crystal's_ballistic_conductance_per_fOhm_m2": 1.75, "percent_of_channels_reflected": 44.2, "program's_estimate_of_the_k_sum's_error_in_the_conductance_percent": 0.9}, "LAK": {"specific_resistance_fOhm_m2": 0.455, "conductance_per_fOhm_m2": 0.9777, "perfect_crystal's_ballistic_conductance_per_fOhm_m2": 1.76, "percent_of_channels_reflected": 44.5, "program's_estimate_of_the_k_sum's_error_in_the_conductance_percent": 0.9}}, "clean_boundary's_specific_resistance_fOhm_m2": {"r²SCAN": 0.319, "PBEsol": 0.32, "LAK": 0.319}, "added_resistance_fOhm_m2": {"r²SCAN": 0.135, "PBEsol": 0.134, "LAK": 0.137}, "added_as_percent_of_the_clean": {"r²SCAN": 42, "PBEsol": 42, "LAK": 43}, "agreement": "All 3 methods with a value have it raise the resistance, by 42% to 43%.", "in_r²SCAN": {"guest's_neighbours_within_1.25_times_its_shortest_bonds_A": {"Ru": [2.26, 2.29, 2.31, 2.37, 2.53, 2.73, 2.84]}, "widening_over_the_clean_boundary_A": -0.05, "grains'_slide_from_the_start_A": 0.06, "largest_change_in_a_distance_under_3.5_A_from_the_start_A": 0.83, "guest's_Bader_charge_e": -0.52}, "notes_on_the_results": {"doubts": ["From its start at the searched site the grains slid by 0.1 Å, and neighbours' distances changed by up to 0.8 Å. So the boundary has changed its form, and the added resistance includes that.", "In r²SCAN and PBEsol and LAK this cell or the clean one lacks the second, refined self-consistent run, so their difference is less sure.", "In the transmission's longer slab r²SCAN leaves a force of 0.16 eV/Å on a relaxed atom."]}}, {"guests_per_nm2": 4.5, "guests'_spacing_along_their_rows_and_between_those_A": [2.7, 8.2], "doubts": ["Some of these results are doubtful; see the notes after them."], "results": {"r²SCAN": {"specific_resistance_fOhm_m2": 0.592, "conductance_per_fOhm_m2": 0.8614, "perfect_crystal's_ballistic_conductance_per_fOhm_m2": 1.76, "percent_of_channels_reflected": 51.0, "program's_estimate_of_the_k_sum's_error_in_the_conductance_percent": 0.8}, "PBEsol": {"specific_resistance_fOhm_m2": 0.598, "conductance_per_fOhm_m2": 0.8548, "perfect_crystal's_ballistic_conductance_per_fOhm_m2": 1.75, "percent_of_channels_reflected": 51.1, "program's_estimate_of_the_k_sum's_error_in_the_conductance_percent": 0.8}, "LAK": {"specific_resistance_fOhm_m2": 0.589, "conductance_per_fOhm_m2": 0.8653, "perfect_crystal's_ballistic_conductance_per_fOhm_m2": 1.77, "percent_of_channels_reflected": 51.0, "program's_estimate_of_the_k_sum's_error_in_the_conductance_percent": 0.7}}, "clean_boundary's_specific_resistance_fOhm_m2": {"r²SCAN": 0.319, "PBEsol": 0.32, "LAK": 0.319}, "added_resistance_fOhm_m2": {"r²SCAN": 0.273, "PBEsol": 0.277, "LAK": 0.271}, "added_as_percent_of_the_clean": {"r²SCAN": 86, "PBEsol": 87, "LAK": 85}, "agreement": "All 3 methods with a value have it raise the resistance, by 85% to 87%.", "in_r²SCAN": {"guest's_neighbours_within_1.25_times_its_shortest_bonds_A": {"Ru": [2.33, 2.33, 2.36, 2.48, 2.61, 2.9, 2.9], "S": [2.7, 2.7]}, "widening_over_the_clean_boundary_A": -0.12, "grains'_slide_from_the_start_A": 0.15, "largest_change_in_a_distance_under_3.5_A_from_the_start_A": 0.18, "guest's_Bader_charge_e": -0.5}, "notes_on_the_results": {"doubts": ["In r²SCAN and PBEsol and LAK this cell or the clean one lacks the second, refined self-consistent run, so their difference is less sure.", "In the transmission's longer slab r²SCAN leaves a force of 0.16 eV/Å on a relaxed atom."]}}], "the_boundary": {"about": "In r²SCAN, for the clean boundary in the periodic bicrystal. A bond joins atoms within 3.24 Å. An atom is disturbed if its neighbours lie, as a root mean square, over a tenth of the shortest bond from their places in either grain.", "lattice_constants_A": [2.704, 2.704, 4.262], "energy_J_m2": 0.772, "excess_volume_A3_per_A2": 0.11, "repeat's_area_A2": 22.2, "the_boundary's_plane_is": "a mirror", "disturbed_atoms_per_nm2": 18.0, "net_bonds_missing_per_nm2": 4.5, "shortest_distances_A": {"bicrystal": {"Ru–Ru": 2.51}, "bulk": {"Ru–Ru": 2.64}}}, "structure_at_4.5_guests_per_nm2": {"guest's_place_among_the_atoms_between_counted_from_0": 13, "repeat_in_the_plane_A": [[2.7041, 0.0, 0.0], [-1.3521, 8.2173, 0.0]], "lower_crystal": {"fills_the_heights_below_A": 4.313, "vectors_A": [[-2.7041, 0.0, 0.0], [1.3521, -8.2173, 0.0], [-1.3521, 2.0022, 1.2147]], "atoms_A": [["Ru", 0.676, 3.333, 5.022], ["Ru", 2.028, 2.895, 7.249]]}, "atoms_between_A": [["Ru", 0.676, 7.093, 4.826], ["Ru", 0.676, 3.32, 5.031], ["Ru", 0.676, 0.874, 6.039], ["Ru", -0.676, 5.328, 6.239], ["Ru", 2.028, 2.903, 7.236], ["Ru", 0.676, 7.323, 7.457], ["Ru", 0.677, 4.882, 8.484], ["Ru", 0.676, 1.121, 8.64], ["Ru", -0.676, 6.915, 9.683], ["Ru", 2.029, 3.097, 9.87], ["Ru", 2.029, 0.694, 10.811], ["Ru", 0.677, 5.1, 11.185], ["Ru", 0.677, 2.664, 12.087], ["S", -0.676, 6.725, 12.157], ["Ru", 2.029, 0.836, 13.405], ["Ru", -0.675, 4.501, 13.514], ["Ru", -0.675, 7.013, 14.497], ["Ru", 0.677, 2.561, 14.726], ["Ru", 0.677, 4.976, 15.731], ["Ru", 2.029, 0.512, 15.978], ["Ru", 2.029, 2.971, 16.969], ["Ru", -0.676, 6.744, 17.15], ["Ru", 0.676, 0.977, 18.188], ["Ru", 0.676, 4.741, 18.376], ["Ru", 0.676, 7.184, 19.391], ["Ru", 2.028, 2.75, 19.606], ["Ru", -0.676, 5.183, 20.608], ["Ru", 0.676, 0.735, 20.814], ["Ru", 0.676, 3.173, 21.815], ["Ru", 0.676, 6.947, 22.015]], "upper_crystal": {"fills_the_heights_above_A": 22.532, "vectors_A": [[2.7041, 0.0, 0.0], [-1.3521, 8.2173, 0.0], [1.3521, -2.0022, 1.2147]], "atoms_A": [["Ru", 2.028, 2.745, 19.596], ["Ru", 0.676, 3.183, 21.823]]}}, "run_times": ["r²SCAN relaxation between two leads, in our DFT code (54 atoms): 9 s on one H200.", "r²SCAN relaxation of a bicrystal and its third vector, in our DFT code, 4 runs (88 to 132 atoms): 27 to 183 s each on 32 vCPUs (AMD EPYC).", "r²SCAN relaxation between two leads, in our DFT code, 3 runs (54 to 162 atoms): 73 to 720 s each on 32 vCPUs (AMD EPYC).", "r²SCAN transmission in our DFT code, 4 runs (78 to 234 atoms): 558 to 5,545 s each on 32 vCPUs (AMD EPYC, Intel Xeon).", "PBEsol transmission in our DFT code, 2 runs (78 to 234 atoms): 48 to 192 s each on one H100.", "LAK transmission in our DFT code (234 atoms): 277 s on one H100.", "LAK transmission in our DFT code, 3 runs (78 to 156 atoms): 797 to 6,210 s each on 32 vCPUs (AMD EPYC 9755, Intel Xeon).", "PBEsol transmission in our DFT code, 2 runs (78 to 156 atoms): 1,030 to 2,679 s each on 32 vCPUs (Intel Xeon).", "r²SCAN relaxation of a bicrystal and its third vector, in our DFT code, 2 runs (44 atoms): 54 to 263 s each on 16 vCPUs (Intel Xeon)."]}